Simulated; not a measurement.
{"formula": "KLiPdF5", "space_group": "C2/c", "property": "magnetic ground state among collinear orders", "method": {"name": "r²SCAN", "program": "dft", "known_error": "On insulators without a U in our tests, it told rightly whether a magnet has a net moment or is an antiferromagnet in 124 of 135, missed measured ordered moments by 0.4 μB on average, and gave an order to 9 of 22 that really have none. Its competing phases and elements may have used any of our builds. Put on one zero, their energies agreed within 0.13 meV per atom in nine of ten, but about one magnetic run in fifty ended in another state."}, "notes": ["The moments are spins alone, and a site's is that within a sphere whose radius is about 0.4 of its atom's shortest bond."], "caution": "Some of these results are doubtful; see the notes after them.", "structure": {"cell": {"a": 7.264, "b": 9.061, "c": 8.096, "beta": 114.59}, "sites": [["K", "4e", 0, 0.0743, 0.25], ["Li", "4e", 0, 0.4551, 0.25], ["Pd", "4c", 0.25, 0.25, 0], ["F", "4e", 0, 0.7901, 0.25], ["F", "8f", 0.0679, 0.3181, 0.107], ["F", "8f", 0.2475, 0.4533, 0.91]], "relaxed_in": "r²SCAN", "starting_structure": "a calculated one from the Alexandria database"}, "values": {"magnetic_order": "antiferromagnetic", "kind_of_order_is_decided_in_this_method": true, "net_moment_μB_per_formula_unit": 0.0, "site_moments_μB": {"Pd": [0.44, -0.44]}, "list_of_orders": [{"order": "the ground state's order (spins opposed in all of the Pd–Pd pairs at 4.18 Å and none at 5.77 Å)", "energy_meV_per_magnetic_atom": -52}, {"order": "spins opposed in all of the Pd–Pd pairs at 4.18 Å and half at 5.77 Å", "energy_meV_per_magnetic_atom": -52}, {"order": "spins opposed in all of the Pd–Pd pairs at 4.18 Å and all at 5.77 Å", "energy_meV_per_magnetic_atom": -52}, {"order": "no moments", "energy_meV_per_magnetic_atom": 0}]}, "ground_state": {"method": "r²SCAN", "program": "dft", "energy_above_hull_meV_per_atom": 35}, "notes_on_the_results": {"notes": ["By their coarse meshes of k-points, the list's energies can be several meV off.", "Spins are opposed in all of the Pd–Pd pairs at 4.16 Å and in none at 5.81 Å. The spins form alternating (001) layers, 3.7 Å apart. The pairs that F bridges at over 140° are Pd–F–Pd at 4.16 Å (160°), all opposed.", "This is the lowest state found from 12 collinear starts. The list's distances and energies, per Pd, are from rougher runs with fewer k-points, on the structure relaxed from parallel spins. With the two compared states relaxed and with the full k-points, this state lies 59 meV per Pd below the state without moments. In the list, the state at 0 is a metal.", "Without a U, the gap in r²SCAN of a compound with moments on an open d shell can be several times too narrow."]}}